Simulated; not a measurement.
{"formula": "KFeCl3", "space_group": "Pnma", "property": "effective masses", "method": {"name": "r²SCAN+U without spin–orbit coupling or phonons, as the bare bands' conductivity masses, averaged over each edge's carriers at 300 K", "program": "The DFT code and BoltzTraP2 26.3.1"}, "notes": ["A carrier's mass is the harmonic mean over directions.", "The distance to the next band is the least at one k-point, among the states within 0.1 eV of the edge.", "The moments are held in their order, which a real crystal may have lost at 300 K. Another order, even of nearly the same energy, can halve or double a heavy mass.", "Values are capped at 50 mₑ. A heavier mass is only rough, and the interpolation's noise can make it far too light.", "These masses can depend strongly on the U, and with the same U two codes differed by a quarter in one of our tests. Real carriers in such a crystal may hop as small polarons, which are left out.", "Coordinates of k are in the reciprocal axes of the conventional cell.", "The remaining notes are on the crystal's structure and ground state.", "In our tests on five chlorides and bromides, the gap in r²SCAN with a U was up to 1.5 eV too narrow.", "r²SCAN+U can choose the wrong magnetic order, or give one to a crystal that really has none."], "caution": "Some of these results are doubtful; see the notes after them.", "structure": {"cell": {"a": 8.776, "b": 3.859, "c": 14.117}, "sites": [["K", "4c", 0.06, 0.25, 0.1732], ["Fe", "4c", 0.3363, 0.25, 0.9483], ["Cl", "4c", 0.2262, 0.25, 0.7954], ["Cl", "4c", 0.3237, 0.25, 0.5071], ["Cl", "4c", 0.478, 0.25, 0.099]], "relaxed_in": "r²SCAN+U (U = 2.5 eV on Fe)", "starting_structure": "a measured one from the Crystallography Open Database"}, "values": {"electron_mass_mₑ": 48, "electron_masses_by_direction_mₑ": {"along b": 16, "along a": "over 50", "along c": "over 50"}, "electron_density_of_states_mass_mₑ": 22, "effective_density_of_conduction_states_at_300_K_per_cm3": 2.6e+21, "conduction_bottom_at": "zone-boundary point k = (0, 0.5, 0)", "distance_to_the_next_conduction_band_of_its_spin_eV": 0.0, "hole_mass_mₑ": 11, "hole_masses_by_direction_mₑ": {"along b": 4.0, "along a": "over 50", "along c": "over 50"}, "hole_density_of_states_mass_mₑ": 12, "effective_density_of_valence_states_at_300_K_per_cm3": 1.1e+21, "valence_top_at": "near k = (0.47, 0.24, 0.33)", "distance_to_the_next_valence_band_of_its_spin_eV": 0.0}, "ground_state": {"method": "r²SCAN+U", "program": "dft", "energy_above_hull_meV_per_atom": 0, "magnetic_order": "antiferromagnetic", "kind_of_order_is_decided_in_this_method": false}, "notes_on_the_results": {"notes": ["Electrons, whose edge lies at the zone-boundary point k = (0, 0.5, 0): 16.5 mₑ along b, 710 along a and 6200 along c, with a harmonic mean of 48.2. Their density-of-states mass, with all bands and valleys, is 22.1 mₑ. Two bands of one spin meet at the edge.", "Holes, whose edge lies at a point near k = (0.47, 0.24, 0.33): 3.98 mₑ along b, 68 along a and 44000 along c, with a harmonic mean of 11.3. Their density-of-states mass, with all bands and valleys, is 12.1 mₑ. At the edge's own wavevector, the next band of its spin lies 0.10 eV lower. Among the states within 0.1 eV of the edge, that vertical distance falls to zero.", "The remaining notes are on the crystal's structure and ground state.", "An atom of Fe has a shortest bond of 2.36 Å, against 2.49 in the starting structure.", "The magnetic order is undecided, since the lowest states are too close to rank with confidence."], "on_the_method": {"known_error": "We have no test on magnets or on bands as narrow as its electrons' and holes', whose masses depend strongly on the functional and the U, and whose real carriers often hop as small polarons."}}, "run_times": {"this_property": ["r²SCAN+U single point with band energies, 5 runs (20 atoms, 84 k-points, spin-polarised): from 24 s (bands at 1 k-point) to 90 s (bands at 320 k-points) on 16 vCPUs (AMD EPYC), summing to 5.0 min.", "BoltzTraP2, band interpolation and Boltzmann transport (20 atoms, 16 bands, 248 irreducible k-points): 5 s on 4 vCPUs (AMD EPYC).", "Together these used 80 vCPU-minutes."]}}